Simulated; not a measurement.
{"material": "amorphous SiO₂/largely crystalline HfO₂ with an oxide layer of Dy, at 10.9×10¹⁴ cations/cm²", "family": "thinner and thicker dipole layers between amorphous silica and largely crystalline hafnia", "design": {"dopant": "Dy", "codopant": null, "share": 50, "cations": 12}, "added_cations_1e14_per_cm2": {"Dy": 10.88}, "method": "Learned potentials made this structure. NEP89 quenched the two films, and PET-MAD relaxed them, and then, with every mass set to 25 u, melted the middle of the stack at 5000 K, held it at 3200 K for 4.5 ps, cooled it to 1400 K in 9 ps and then to 100 K, and relaxed it. r²SCAN in our DFT code at 500 eV (PAW, Γ point, dipole correction) then relaxed it for up to 12 steps, towards 0.12 eV/Å. Atoms tagged 0 stayed where the potentials put them, and those tagged 2 moved as one body. The undoped stacks' and crystalline oxides' values were calculated beforehand in our DFT code, with the same PAW files. A threshold shift is the vacuum step of a blank, which is the same stack with a layer of HfO₂, less this stack's. The learned potential is poor for open 4f shells, so it melted Y in place of Dy, and only the DFT relaxation tells the two apart. There Dy is trivalent, with its 4f electrons held in the core, so their levels are left out of the gap. The blank's layer has as many cations as this one. What HSE06 adds to the blank is taken from a blank with eight. No cell was tested for whether bonds still join the silica to the hafnia.", "check_against_measurements": "At this dose the method failed its check. With La, Al and Y, mean shifts from the blank were 0.37 V off, where predicting no shift gives 0.29, though the three came out in the measured order. From the stack with no layer, which wasn't the check's zero, they were 0.20 V off. The measured values were interpolated or scaled from other doses, and the other elements and quantities are unchecked at this one. Measured with Dy alone, in other stacks: about −0.25 V from a 1 nm cap, of which an unknown share reached the interface (Van Elshocht et al., Journal of Vacuum Science and Technology B 27, 209, 2009).", "limits": "There is no silicon channel, gate metal or fixed charge, and the layer was put at the interface by hand. The potentials have no explicit long-range electrostatics. PET-MAD's energies favour large dipoles more than r²SCAN's do, so it probably exaggerates differences between layers. The slab's free faces can set its gap. The melt's height is fixed by an assumed volume for each oxide, which the added thickness mostly repeats.", "note": "This is one small glass. Its step scatters from glass to glass by 0.6 to 1.2 V, depending on the layer, so only the mean of many is a prediction. A state's shares are as our DFT code divides it among the atoms, and another division would give other shares.", "caution": "Some of these results are doubtful; see the notes after them.", "zero_of_the_shifts": "The blank only adds HfO₂ to HfO₂, which should shift nothing, yet its vacuum step lies 0.41 ± 0.05 V from that of the stack with no layer, for an unknown cause. So the zero of these shifts is unsure by about that much, and those from the blank were mostly more negative than the measured ones.", "threshold_shift_of_all_cells_V": {"mean": -0.648, "standard_error": 0.07, "cells": 127, "mean_from_the_stack_with_no_layer": -0.243}, "r2SCAN": {"vacuum_step_hafnia_less_silica_eV": -1.768, "slab_gap_eV": 3.598, "highest_filled_state_shares": {"O": 0.95, "Si": 0.0, "Hf": 0.02, "Dy": 0.03}, "lowest_empty_state_shares": {"O": 0.4, "Si": 0.0, "Hf": 0.6, "Dy": 0.0}, "threshold_shift_V": 0.622, "largest_force_left_eV_per_angstrom": 0.093, "dopants": {"Dy": {"effective_coordination_number": 5.3, "oxygen_bond_angstrom": 2.269, "share_of_its_oxygens_on_Si": 0.45, "share_of_its_oxygens_on_Hf": 0.5}}, "Si_O_Si_bridges": 39, "oxygens_on_one_Si": 18, "O_O_bonds": 0}, "structure_from_the_learned_potentials": {"cell_angstrom": [10.5, 10.5, 30.0], "elements": "O Si Si O O Si Si O O Si O O Si O O O O O Si O O O O O O O O O Si O O Si O O O Si Si O O O Si O O O Si O O Si O O Si Si Si O Si O O O O Si O O Si Si Si O Si Si O O O O O O Hf O Hf Hf O O O O Hf Hf O Hf O O O O O O Hf Hf O O Hf Hf O O Hf O O Hf Hf O O O O Hf Hf O O Hf O O Hf O O O O O Hf O O Hf O Hf O Hf O O O O Hf O O O Hf O O O O Hf O Dy O Dy O Dy O Dy O Dy Dy O Dy O O O O O O Dy O O Dy O Dy O Dy Dy O O", "tags": "011101000001011010001111010101010000000011110111101000111001010111011001112211222121221112221211221122122221111211211122121212111222221211221121111111111111111111111111111111", "positions_angstrom": [[0.079, 10.281, 7.398], [0.64, 2.463, 15.036], [6.928, 7.002, 12.245], [0.779, 3.482, 9.56], [1.404, 2.57, 7.194], [6.992, 3.04, 8.88], [5.028, 10.358, 6.762], [2.867, 2.865, 5.084], [10.083, 4.404, 7.417], [9.795, 4.608, 5.806], [2.537, 8.238, 8.166], [10.201, 2.586, 11.696], [1.362, 2.436, 5.572], [4.758, 9.328, 15.828], [1.678, 10.446, 11.926], [9.0, 10.304, 5.238], [7.733, 7.706, 11.034], [5.268, 10.115, 8.341], [1.043, 3.939, 7.994], [8.203, 4.44, 5.455], [8.625, 9.377, 9.26], [5.774, 5.999, 11.524], [8.507, 3.114, 9.499], [0.842, 9.107, 9.762], [4.459, 1.349, 6.458], [2.994, 8.285, 11.21], [0.972, 0.906, 5.182], [3.848, 9.971, 13.322], [0.024, 10.211, 5.76], [10.004, 5.388, 11.77], [4.045, 9.175, 6.229], [4.181, 2.339, 17.257], [6.815, 3.069, 7.238], [0.403, 8.743, 5.239], [2.076, 5.134, 7.599], [9.358, 0.05, 8.45], [3.682, 5.298, 7.821], [0.218, 3.483, 5.045], [10.279, 6.094, 5.356], [7.656, 1.917, 5.119], [5.128, 4.86, 10.487], [8.778, 9.983, 11.951], [7.37, 9.082, 15.198], [3.882, 4.966, 14.061], [0.621, 7.326, 5.979], [4.004, 5.427, 9.413], [1.378, 1.053, 14.805], [5.462, 0.346, 9.8], [4.108, 0.488, 10.72], [2.228, 7.192, 5.768], [1.557, 8.948, 11.22], [4.264, 2.882, 5.93], [7.805, 0.562, 5.984], [8.265, 0.832, 7.529], [9.914, 2.568, 10.114], [6.142, 1.787, 9.468], [7.922, 6.42, 13.37], [6.435, 10.212, 5.979], [4.238, 3.925, 7.187], [0.665, 6.412, 11.48], [4.31, 6.599, 7.067], [5.884, 8.046, 12.954], [3.308, 7.849, 6.777], [3.302, 0.457, 12.166], [1.128, 7.8, 8.83], [10.018, 1.081, 9.509], [7.058, 3.302, 5.667], [7.965, 9.292, 10.766], [1.014, 6.544, 9.868], [5.545, 3.432, 5.05], [0.199, 7.421, 7.563], [8.546, 3.794, 17.499], [9.549, 7.201, 21.266], [4.791, 7.312, 21.275], [4.114, 3.767, 23.429], [0.232, 3.77, 24.903], [5.47, 5.451, 20.75], [8.497, 7.318, 19.231], [5.529, 5.522, 22.946], [3.0, 5.517, 23.141], [2.674, 0.266, 24.952], [3.335, 0.958, 16.998], [6.777, 2.016, 24.529], [0.457, 5.448, 20.803], [8.251, 5.518, 23.141], [6.778, 9.016, 24.529], [9.453, 4.058, 21.277], [7.049, 8.691, 19.534], [1.528, 3.695, 21.111], [7.923, 7.266, 24.953], [5.483, 3.77, 24.901], [5.526, 2.02, 22.944], [8.385, 3.927, 19.521], [1.529, 9.015, 24.531], [1.042, 3.615, 13.908], [4.267, 3.716, 21.242], [1.528, 5.516, 24.532], [4.115, 7.267, 23.43], [9.547, 2.12, 14.69], [7.191, 5.841, 19.845], [1.528, 2.016, 24.529], [0.232, 0.27, 24.902], [5.338, 2.628, 16.197], [9.365, 3.767, 23.429], [9.364, 7.269, 23.429], [0.232, 7.272, 24.905], [0.278, 2.021, 22.946], [9.757, 8.952, 19.233], [4.225, 0.277, 21.273], [10.371, 4.86, 17.159], [5.439, 1.929, 20.815], [3.001, 9.016, 23.141], [9.852, 5.472, 15.301], [2.932, 3.753, 19.476], [7.924, 0.266, 24.952], [9.724, 0.22, 21.339], [5.504, 9.186, 20.769], [1.322, 6.3, 16.85], [2.673, 7.264, 24.954], [3.0, 2.019, 23.14], [7.417, 0.508, 17.501], [8.25, 9.018, 23.141], [5.769, 9.742, 14.18], [2.674, 3.766, 24.955], [2.148, 9.14, 17.749], [9.364, 0.268, 23.428], [1.622, 10.399, 20.449], [2.952, 0.1, 18.826], [7.169, 3.647, 14.143], [4.113, 0.268, 23.428], [5.482, 0.271, 24.902], [0.279, 5.522, 22.947], [8.25, 2.018, 23.139], [5.482, 7.27, 24.905], [0.39, 8.896, 20.872], [0.278, 9.02, 22.945], [0.781, 3.263, 16.441], [4.518, 9.295, 19.026], [6.779, 5.516, 24.531], [5.529, 9.02, 22.946], [2.686, 7.576, 14.536], [6.746, 0.444, 20.768], [7.924, 3.766, 24.954], [0.596, 1.835, 20.772], [0.514, 7.962, 12.041], [8.973, 7.626, 15.135], [4.596, 2.004, 18.922], [1.978, 3.566, 11.877], [9.548, 2.166, 19.515], [9.083, 4.337, 13.455], [4.371, 3.842, 11.458], [2.399, 9.565, 15.493], [6.323, 4.36, 9.525], [7.48, 2.175, 15.848], [3.834, 7.076, 12.796], [1.969, 1.964, 19.272], [6.439, 9.109, 17.229], [6.481, 9.976, 10.687], [3.206, 1.955, 12.735], [4.132, 5.542, 19.311], [9.658, 5.579, 19.089], [0.019, 9.1, 14.771], [1.476, 5.02, 19.0], [2.553, 6.999, 18.494], [3.301, 3.661, 17.469], [6.677, 3.431, 20.373], [8.432, 0.248, 19.418], [6.256, 1.116, 14.165], [10.179, 0.188, 13.396], [8.178, 7.459, 17.287], [2.007, 5.552, 14.879], [5.094, 3.191, 13.763], [1.56, 7.273, 20.45], [1.987, 5.763, 12.238]]}, "structure_after_r2SCAN": {"cell_angstrom": [10.5, 10.5, 30.0], "elements": "O Si Si O O Si Si O O Si O O Si O O O O O Si O O O O O O O O O Si O O Si O O O Si Si O O O Si O O O Si O O Si O O Si Si Si O Si O O O O Si O O Si Si Si O Si Si O O O O O O Hf O Hf Hf O O O O Hf Hf O Hf O O O O O O Hf Hf O O Hf Hf O O Hf O O Hf Hf O O O O Hf Hf O O Hf O O Hf O O O O O Hf O O Hf O Hf O Hf O O O O Hf O O O Hf O O O O Hf O Dy O Dy O Dy O Dy O Dy Dy O Dy O O O O O O Dy O O Dy O Dy O Dy Dy O O", "tags": "011101000001011010001111010101010000000011110111101000111001010111011001112211222121221112221211221122122221111211211122121212111222221211221121111111111111111111111111111111", "positions_angstrom": [[0.079, 10.281, 7.398], [0.528, 2.574, 14.879], [6.864, 7.018, 12.111], [0.764, 3.467, 9.554], [1.404, 2.57, 7.194], [6.975, 3.043, 8.866], [5.028, 10.358, 6.762], [2.867, 2.865, 5.084], [10.083, 4.404, 7.417], [9.795, 4.608, 5.806], [2.537, 8.238, 8.166], [10.157, 2.546, 11.67], [1.362, 2.436, 5.572], [4.708, 9.43, 15.537], [1.562, 10.472, 11.829], [9.0, 10.304, 5.238], [7.609, 7.696, 10.852], [5.268, 10.115, 8.341], [1.043, 3.939, 7.994], [8.203, 4.44, 5.455], [8.559, 9.397, 9.215], [5.729, 5.963, 11.487], [8.487, 3.104, 9.483], [0.75, 9.1, 9.709], [4.459, 1.349, 6.458], [2.886, 8.312, 11.142], [0.972, 0.906, 5.182], [3.762, 10.027, 13.151], [0.024, 10.211, 5.76], [9.968, 5.339, 11.565], [4.045, 9.175, 6.229], [4.017, 2.394, 16.908], [6.815, 3.069, 7.238], [0.403, 8.743, 5.239], [2.076, 5.134, 7.599], [9.358, 0.05, 8.45], [3.682, 5.298, 7.821], [0.218, 3.483, 5.045], [10.279, 6.094, 5.356], [7.656, 1.917, 5.119], [5.1, 4.858, 10.432], [8.688, 9.919, 11.902], [7.339, 9.207, 14.91], [3.838, 5.074, 13.915], [0.621, 7.326, 5.979], [3.986, 5.47, 9.399], [1.27, 1.183, 14.634], [5.412, 0.378, 9.771], [4.01, 0.536, 10.599], [2.228, 7.192, 5.768], [1.446, 8.951, 11.174], [4.264, 2.882, 5.93], [7.805, 0.562, 5.984], [8.265, 0.832, 7.529], [9.889, 2.56, 10.087], [6.11, 1.811, 9.463], [7.913, 6.497, 13.202], [6.435, 10.212, 5.979], [4.238, 3.925, 7.187], [0.608, 6.412, 11.391], [4.31, 6.599, 7.067], [5.827, 8.075, 12.796], [3.308, 7.849, 6.777], [3.181, 0.509, 12.025], [1.128, 7.804, 8.809], [10.019, 1.071, 9.512], [7.058, 3.302, 5.667], [7.873, 9.286, 10.693], [1.042, 6.53, 9.812], [5.545, 3.432, 5.05], [0.199, 7.421, 7.563], [8.36, 3.921, 17.144], [9.36, 7.305, 20.888], [4.586, 7.387, 20.88], [3.908, 3.853, 23.032], [0.026, 3.856, 24.507], [5.284, 5.528, 20.354], [8.339, 7.407, 18.892], [5.324, 5.608, 22.549], [2.794, 5.603, 22.744], [2.468, 0.352, 24.555], [3.186, 1.009, 16.677], [6.572, 2.102, 24.133], [0.286, 5.537, 20.441], [8.045, 5.603, 22.744], [6.573, 9.101, 24.133], [9.27, 4.12, 20.9], [6.897, 8.776, 19.188], [1.35, 3.79, 20.745], [7.717, 7.351, 24.556], [5.277, 3.856, 24.504], [5.321, 2.106, 22.547], [8.184, 4.025, 19.146], [1.323, 9.1, 24.134], [0.963, 3.711, 13.764], [4.073, 3.802, 20.854], [1.323, 5.602, 24.135], [3.91, 7.353, 23.034], [9.435, 2.242, 14.51], [7.016, 5.93, 19.485], [1.323, 2.102, 24.132], [0.027, 0.356, 24.506], [5.189, 2.686, 15.873], [9.16, 3.853, 23.032], [9.159, 7.354, 23.033], [0.026, 7.357, 24.509], [0.072, 2.107, 22.549], [9.583, 9.057, 18.857], [4.018, 0.357, 20.838], [10.215, 5.008, 16.881], [5.263, 2.012, 20.436], [2.795, 9.102, 22.744], [9.798, 5.592, 15.014], [2.75, 3.849, 19.089], [7.718, 0.352, 24.555], [9.533, 0.316, 20.958], [5.324, 9.256, 20.374], [1.151, 6.473, 16.59], [2.468, 7.35, 24.557], [2.794, 2.104, 22.743], [7.24, 0.606, 17.17], [8.044, 9.103, 22.744], [5.724, 9.849, 13.9], [2.469, 3.852, 24.558], [1.958, 9.266, 17.493], [9.158, 0.354, 23.031], [1.435, 10.517, 20.125], [2.814, 0.202, 18.544], [7.056, 3.772, 13.921], [3.908, 0.354, 23.032], [5.276, 0.357, 24.505], [0.074, 5.607, 22.55], [8.045, 2.104, 22.743], [5.276, 7.356, 24.508], [0.215, 9.004, 20.485], [0.073, 9.106, 22.548], [0.612, 3.371, 16.282], [4.348, 9.309, 18.649], [6.573, 5.602, 24.134], [5.323, 9.106, 22.55], [2.624, 7.648, 14.397], [6.556, 0.524, 20.401], [7.719, 3.852, 24.557], [0.395, 1.947, 20.388], [0.398, 7.944, 11.963], [8.974, 7.777, 14.853], [4.423, 2.076, 18.558], [1.889, 3.622, 11.765], [9.36, 2.261, 19.124], [8.999, 4.414, 13.293], [4.308, 3.827, 11.349], [2.284, 9.68, 15.25], [6.311, 4.374, 9.492], [7.358, 2.279, 15.587], [3.792, 7.105, 12.704], [1.795, 2.06, 18.914], [6.346, 9.166, 16.89], [6.406, 10.022, 10.7], [3.072, 1.998, 12.594], [3.98, 5.617, 18.903], [9.483, 5.66, 18.773], [0.007, 9.272, 14.555], [1.319, 5.139, 18.651], [2.424, 7.152, 18.187], [3.136, 3.726, 17.084], [6.468, 3.519, 19.963], [8.253, 0.333, 19.057], [6.215, 1.221, 13.867], [10.084, 0.372, 13.204], [8.097, 7.522, 16.95], [1.93, 5.626, 14.701], [5.002, 3.276, 13.55], [1.378, 7.365, 20.115], [1.91, 5.804, 12.202]]}, "notes_on_the_results": {"known_limit": "Where our DFT code holds a lanthanide's 4f shell in the core, it uses pslibrary's PAW files with an added f projector. That projector was set by agreement with VASP, so a repeat in VASP isn't wholly independent. "}, "run_times": ["melt and quench of 2 cells with the learned potential PET-MAD, 64 runs (174 atoms): 2,479 to 5,408 s each on 4 vCPUs (AMD EPYC, Intel Xeon).", "r²SCAN relaxation in our DFT code, 127 runs (174 atoms): 151 to 1,354 s each on 16 vCPUs (AMD EPYC, Intel Xeon).", "HSE06 single point in our DFT code, 4 runs (174 atoms): 646 to 1,273 s each on 16 vCPUs (AMD EPYC, Intel Xeon)."]}